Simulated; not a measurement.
{"formula": "LaBi2Cu2O4S2", "space_group": "I4/mmm", "property": "optical response and colour of a metal", "method": {"name": "r²SCAN+rVV10", "program": "dft", "known_error": "In our tests on 21 metals, its reflectance near 633 nm missed the measured one by 4 percentage points in the median, but by 19 to 28 in copper, TiN and AuAl₂, and in an earlier test by 38 in VN."}, "notes": ["The spectrum is that of independent particles, without local fields or spin–orbit coupling. The free electrons' damping isn't calculated, but taken as 0.1 eV. The transitions between bands are smeared by 0.1 eV, and their lifetimes, which would smooth peaks and dips, are left out.", "A reflectance is a flat surface's at normal incidence, and the colour is that of its mirror reflection in daylight. They and ε are means over polarisations. The film is free-standing and has that mean ε, and the sunlight is AM1.5G. The sphere is far smaller than the wavelength, and a value for a range is a mean over photon energy. The dip is the lowest clear local minimum from 390 to 750 nm, and its place is only rough.", "Local fields would change ε most for light polarised perpendicular to its layers. r²SCAN+rVV10 misplaces the f levels of La, so the transitions from or to them are unreliable.", "The lowest plasmon is taken as the first energy at which ε₁ rises through zero with an ε₂ under 2, or under 5 if that zero is sharp. The strongest peak of energy loss can lie far higher.", "The remaining notes are on the crystal's structure and ground state.", "r²SCAN binds monovalent Cu in oxides too weakly against divalent Cu and the metal, by about 0.1 eV for each Cu atom in our test against measurement. So it makes Cu₂O unstable against CuO and Cu, though the real one is stable."], "values": {"unscreened_plasma_energy_of_free_electrons_eV": 1.68, "least_unscreened_plasma_energy_over_polarisations_eV": 0.18, "polarisation_of_plasmon_and_onset": "across c", "lowest_plasmon_eV": 0.89, "interband_onset_eV": null, "width_of_clear_window_above_plasmon_eV": 0.94, "reflectance_percent": {"450 nm": 23, "550 nm": 21, "633 nm": 24, "650 nm": 24}, "permittivity_at_633_nm": {"ε1": 8.3, "ε2": 2.3}, "dip_in_reflectance": {"wavelength_nm": 510, "reflectance_percent": 18}, "interband_ε2": {"0.5 eV": 2.0, "0.75 eV": 0.09, "1 eV": 0.14, "1.25 eV": 0.2, "1.5 eV": 0.44, "2 eV": 2.7, "3 eV": 2.7, "5 eV": 6.3}, "colour_CIELAB": {"L*": 54, "a*": 8, "b*": -1, "C*": 8}, "sunlight_absorbed_by_an_opaque_piece_percent": 76, "daylight_through_a_10_nm_film_percent": 70, "width_of_hyperbolic_range_eV": 0.48, "absorption_of_a_small_sphere_in_water_um2_per_um3": {"400 to 700 nm": 4.8, "700 to 1350 nm": 0.93}, "mean_interband_ε2_from_800_to_2500_nm": 0.24}, "structure": {"cell": {"a": 3.917, "c": 23.704}, "sites": [["La", "2a", 0, 0, 0], ["Bi", "4e", 0, 0, 0.3901], ["Cu", "4d", 0, 0.5, 0.25], ["O", "8g", 0, 0.5, 0.0643], ["S", "4e", 0, 0, 0.1959]], "relaxed_in": "r²SCAN+rVV10", "starting_structure": "a calculated one from the Alexandria database"}, "ground_state": {"method": "r²SCAN+rVV10", "program": "dft", "energy_above_hull_meV_per_atom": 20, "magnetic_order": "none"}, "notes_on_the_results": {"notes": ["The free electrons' plasma energy is 1.68 eV (2.0 across c and 0.2 along c). The plasmon is given for light polarised across c, where the crystal conducts best. With the transitions between bands, the lowest plasmon lies at 0.89 eV, where that polarisation's ε₁ rises through zero and ε₂, with the free electrons' part, is 0.59. By axis, the lowest plasmons are: 0.89 eV across c and none under 8 eV along c.", "Up to 8 eV, the mean ε₂ of the transitions between bands has local peaks of 4.0 at 2.2 eV and 8.3 at 6.6 eV. For light polarised across c, the ε₂ of the transitions between bands is already over 1 at 0.3 eV, the lowest energy that is looked at, so no onset is given. But it falls under 1 higher up. Counting only energies below 5 eV, it stays there longest from 0.54 eV, and that stretch ends at 1.83 eV. It stays under 1 from the plasmon up to 1.83 eV, which is a clear window of 0.94 eV.", "At 633 nm, depending on the polarisation, it reflects 27% across c and 20% along c, a contrast of 7 points.", "Between 0.5 and 5 eV, a small sphere of it in water absorbs with its most prominent peak at 0.75 eV, where its cross-section for each volume is 54 μm² per μm³ and ε is −3.5 + 0.98i for the polarisation that absorbs most. The sphere's plasmon needs ε₁ near −3.5 and a small ε₂.", "From 0.37 eV to 0.85 eV the crystal is hyperbolic: ε₁ is negative for one polarisation and positive for another, and in both larger in size than ε₂. The loss matters least at 0.60 eV, where ε is −11 + 2.0i across c and 7.0 + 0.18i along c. Its lower end is set by the negative ε₁, and just beyond it ε is −35 + 37i across c. Its upper end is set by the negative ε₁, and just beyond it ε is −0.61 + 0.65i across c.", "The remaining notes are on the crystal's structure and ground state.", "The ground state's Fermi level lies about 0.3 eV below a gap of about 0.6 eV, with 1 hole between them for every 11 atoms."]}, "run_times": {"this_property": ["r²SCAN+rVV10 single point with independent-particle optics (11 atoms, 324 k-points, 162-point k-mesh for the optics, 125 bands, k·p interpolation between the k-points): 74 s on 4 vCPUs (AMD EPYC)."]}}